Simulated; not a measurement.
{"formula": "RhP2", "space_group": "P2_1/c", "property": "electronic permittivity and Born charges", "method": {"name": "HSE06 perturbation theory, with the ions held, on the structure from r²SCAN", "program": "dft", "known_error": "In our tests of HSE06 on 19 crystals without moments, the electronic permittivity was typically 2% from the measured one, and at worst 35% too low."}, "notes": ["The structure's stability wasn't tested in HSE06."], "caution": "Some of these results are doubtful; see the notes after them.", "values": {"electronic_permittivity": null, "refractive_index": null, "principal_refractive_indices": null, "birefringence": null, "reflectance_below_the_gap": null, "electronic_polarisability_Å3_per_formula_unit": null, "electronic_permittivity_tensor": null, "born_charges_e": null}, "structure": {"cell": {"a": 5.766, "b": 5.81, "c": 5.858, "beta": 112.47}, "sites": [["Rh", "4e", 0.2278, 0.0016, 0.2105], ["P", "4e", 0.1656, 0.1226, 0.813], ["P", "4e", 0.3398, 0.6198, 0.1335]], "relaxed_in": "r²SCAN", "starting_structure": "a calculated one from the Materials Project"}, "ground_state": {"method": "r²SCAN", "program": "dft", "energy_above_hull_meV_per_atom": 0, "magnetic_order": "none"}, "notes_on_the_results": {"notes": ["The numbers that follow are only as calculated, and are too unsure to count as results. The response to a field didn't converge with the k-points of our usual mesh, and no finer one was run.", "Electronic permittivity ε∞, with the ions held: 15.98 along b, and from 15.83 to 17.19 in the plane of a and c, with a mean of 16.33. Well below the gap and above the vibrations, the mean gives a refractive index of 4.042, and the birefringence is 0.168.", "Born charges in e, as means over directions: Rh −4.45 (principal values −5.18, −4.75 and −3.44), P1 +2.53 (principal values +1.95, +2.66 and +2.97), P2 +1.93 (principal values +1.30, +2.02 and +2.46).", "Where the gap without exact exchange is narrow or closed, as it is here, HSE06's electronic permittivity can be far off.", "The remaining notes are on the crystal's structure and ground state.", "In r²SCAN, a gap as narrow as this crystal's is often half the real one, or less."]}, "run_times": {"this_property": ["HSE06 single point (12 atoms, 48 k-points): 19 s on 16 vCPUs (AMD EPYC 9R45).", "HSE06 DFPT permittivity and Born charges with their ground state (12 atoms, 48 k-points): 13 min on 16 vCPUs (AMD EPYC).", "Together these used 3.5 vCPU-hours."]}}